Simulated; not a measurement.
{"property": "XPS core-level shifts at a defect", "host": "SiGe, ordered as zinc blende (the real alloy is random)", "formula": "SiGe", "space_group": "F-43m", "defect": "an interstitial H next to an interstitial H", "symbol": "H_i–H_i(0)", "charge": 0, "series": ["Core-level shifts of the host's atoms around an interstitial guest next to an interstitial H in SiGe, ordered as zinc blende (the real alloy is random)"], "method": "Every value is calculated by DFT, and not measured, in the plane-wave PAW program VASP 6.6.1. The cell has 216 sites, on a lattice from r²SCAN in our DFT code, with one mean-value k-point, a cutoff of 410 eV, a finer grid for the density than usual and the PAW files Ge_GW, H and Si_GW. The Ge that gets a hole has Ge_d_GW instead, whose d shell is in the valence, both with the hole and without, but not in the relaxation or the table of atoms. The start is the lowest state of this charge in an earlier search of many sites, shapes and spins, in r²SCAN and HSE06. Its relaxation is in the meta-GGA r²SCAN, as a closed shell. That state's bonds, charges and core levels are used to choose at most three atoms, within 5.5 Å of the defect. On that structure, r²SCAN, the screened hybrid HSE06 and the GGA PBEsol give each one's binding energy as the difference of two total energies (ΔSCF), without and with a whole core hole. Its electron leaves the cell, the valence electrons relax, and the atoms and the other core electrons are held. The hole has no spin, and there is no spin–orbit coupling. Such an energy holds a constant of the PAW file, so only its shift is given, from a reference in the same supercell. Our own code aligns each cell with the perfect one by its far atoms' core levels, and takes out the potential of a charged defect's images, as Kumagai and Oba's point charges (Phys. Rev. B 89, 195205) in the crystal's calculated static permittivity. Bader charges are from critic2, with the smooth valence density summed in the whole density's basins, so they can differ from all-electron ones. The warm-ups start from neutral atoms' density, which in a charged cell draws a harmless warning from VASP's mixer (BRMIX).", "definitions": "A positive shift is to a higher binding energy. It's that between two peaks of one sample, with one Fermi level, in the limit of few defects. A defect that moves the Fermi level also moves all the peaks together, which isn't counted. A charged defect's own potential is counted, with no screening by free carriers or by a nearby defect of the other sign. The initial-state part is from the Kohn–Sham core level in the ground state, and the screening part is the rest, which is negative where the electrons screen the hole better than at the reference. The final state is the one that an SCF with a closed shell reached, and there are no satellites, widths or intensities. Few atoms lie beside a dilute defect, so a shift doesn't show that its peak could be seen. A small v is a vacancy.", "lab_check": "This method missed its lab check, whose mark was a mean miss of 25%. On 36 shifts of a host's atom with one or two known bonds changed, r²SCAN's mean miss was 0.63 eV, or 56% of the measured shifts' mean size (59% in HSE06 and 52% in PBEsol). Of the 34 that were measured at 0.3 eV or more, it gave 33 the right sign and 1 almost no shift, but it gave the smaller shift of Si–H in silicon the wrong sign. All are lines of O, C, Si, Ge or As, so no metal's line was checked, and none was measured at a lone defect in a bulk crystal. They are of the same bond at a surface, at an interface or in a film, where its strain, screening and charge differ. Our shift was too large in 13 of the 14 where our defect was charged (mostly O–H), and too small in 15 of the 22 where it was neutral. On 6 shifts between two forms of a guest, mostly in heavily doped or implanted samples, r²SCAN's mean miss was 2.55 eV (89%), with every sign right. Most of that miss is from two shifts in SiO₂ between forms of opposite charge, which it made about 2.5 times too large.", "known_error": "In our tests in r²SCAN, a cell about twice as large moved 35 shifts at 16 charged defects by a mean 0.02 eV (1.5% of their mean size) and at most 0.08, and 12 shifts at 6 neutral ones by a mean 0.04 eV (6%) and at most 0.15, at a deep defect in silicon. A cutoff of 600 eV with harder PAW files for the light elements moved 20 shifts by a mean 0.01 eV (0.7%). Like atoms' core levels in the perfect cells differ by up to 0.04 eV, and mostly by under 0.01, so a shift of under 0.1 eV means little. Searching 61 defects again, with three times the random moves, found a lower state at 7 of their 183 stable charges (4%).", "notes": ["H has no core level.", "With one k-point, atoms that should be alike beside a deep defect in silicon can differ in their places and shifts, and the most shifted of them is the one given. This host's narrow gap probably gives it the same error.", "In our tests on a few gas molecules, the frozen core of this PAW file for Si made Si 2p shifts about 10% larger than all-electron ΔSCF's in PySCF with bonds to F or Cl, and about 20% with bonds to O."], "lines": [{"line": "Ge 2p", "atom": "Ge18", "which": "of the Ge at and around the defect, the one with the largest initial-state shift, which is on or near a site of its own, 4.8 Å from the nearest part of the defect", "neighbours_in_r²SCAN": "4 Si at 2.39 to 2.40 Å", "Bader_charge_in_r²SCAN_e": -0.37, "against": "the line of Ge in the perfect crystal", "shift_eV": {"r²SCAN": -0.03, "HSE06": -0.03, "PBEsol": -0.03}, "agreement_between_methods": "The three methods agree that it's within 0.1 eV of zero. They span 0.00 eV.", "parts_in_r²SCAN_eV": {"initial_state": -0.03, "screening": 0.0}, "alignment_and_images_included_in_r²SCAN_eV": 0.01, "reference_sites_in_r²SCAN": [{"neighbours": "4 Si at 2.40 Å", "Bader_charge_e": -0.35}]}, {"line": "Si 2p", "atom": "Si3", "which": "of the Si at and around the defect, the one with the largest initial-state shift, which is on or near a site of its own, 2.2 Å from the nearest part of the defect", "neighbours_in_r²SCAN": "4 Ge at 2.39 to 2.43 Å", "Bader_charge_in_r²SCAN_e": 0.33, "against": "the line of Si in the perfect crystal", "shift_eV": {"r²SCAN": 0.03, "HSE06": 0.04, "PBEsol": 0.03}, "agreement_between_methods": "The three methods agree that it's within 0.1 eV of zero. They span 0.01 eV.", "parts_in_r²SCAN_eV": {"initial_state": 0.05, "screening": -0.02}, "alignment_and_images_included_in_r²SCAN_eV": 0.01, "reference_sites_in_r²SCAN": [{"neighbours": "4 Ge at 2.40 Å", "Bader_charge_e": 0.35}]}], "structure_in_r²SCAN": {"shape": "One H lies between the sites, with 1 H at 0.76 Å, 3 Si at 2.16 to 2.46 Å and 2 Ge at 2.53 to 2.55 Å. One H lies between the sites, with 1 H at 0.76 Å, 3 Si at 2.16 to 2.45 Å and 2 Ge at 2.53 to 2.54 Å. Those two atoms are 0.76 Å apart.", "largest_force_eV_per_Å": 0.03, "triplet_above_the_closed_shell_at_this_structure_and_k_point_eV": 1.11, "nearest_and_most_shifted_atoms": {"columns": "atom, x, y and z (Å from the defect's middle), Bader charge (e), and initial-state shift (eV; Ge 2p and Si 2p) from its own site in the perfect crystal, or for one of the defect's own atoms from its reference. The initial-state shifts of Ge are rough here, with the d shell frozen, which has moved them by up to 0.6 eV, or more than their size", "rows": ["H1 0.262 0.276 -0.005 -0.09 –", "H2 -0.261 -0.276 0.005 -0.04 –", "Si3 1.411 1.404 -1.441 +0.33 +0.05", "Si4 -1.403 -1.409 -1.441 +0.33 +0.04", "Si5 -1.400 1.401 1.377 +0.36 +0.03", "Si6 1.409 -1.407 1.378 +0.36 +0.03", "Ge7 0.002 2.791 -0.030 -0.32 +0.03", "Ge8 0.006 -2.796 -0.030 -0.32 +0.03", "Ge9 -2.789 -0.001 -0.030 -0.32 +0.02", "Ge10 2.797 -0.005 -0.030 -0.32 +0.02", "Ge11 0.004 -0.003 2.766 -0.32 -0.01", "Ge12 0.005 -0.003 -2.819 -0.32 +0.00", "Si13 -1.385 -4.169 1.358 +0.35 +0.00", "Si14 1.392 4.165 1.359 +0.35 +0.00", "Si15 -4.164 -1.390 1.359 +0.35 +0.00", "Si16 4.171 1.386 1.358 +0.35 +0.00", "Ge17 -2.779 2.781 2.755 -0.37 -0.06", "Ge18 2.789 -2.787 2.754 -0.37 -0.06"]}, "primitive_cell_Å": ["2.7734 -2.7734 0.0000", "-2.7734 0.0000 -2.7734", "2.7734 2.7734 0.0000"], "supercell_matrix": [[3, 6, 3], [3, 0, 3], [3, 0, -3]], "nearest_image_Å": 16.6}, "run_times": ["r²SCAN relaxation in VASP, with core levels and a triplet's single point (218 atoms): 826 s on 16 vCPUs (AMD EPYC).", "r²SCAN relaxation of the perfect cell in VASP, with core levels (216 atoms): 697 s on 16 vCPUs (AMD EPYC).", "r²SCAN single points without a core hole and with each, in VASP, from a semilocal warm-up, 4 runs (216 to 218 atoms): 636 to 1,344 s each on 16 vCPUs (AMD EPYC, Intel Xeon).", "HSE06 single point without a core hole, in VASP, from a semilocal warm-up, 4 runs (216 to 218 atoms): 1,631 to 2,176 s each on 16 vCPUs (AMD EPYC, Intel Xeon).", "HSE06 single point with a core hole, in VASP, from a semilocal warm-up, 4 runs (216 to 218 atoms): 1,437 to 3,023 s each on 16 vCPUs (AMD EPYC, Intel Xeon).", "PBEsol single points without a core hole and with each, in VASP, from a semilocal warm-up, 4 runs (216 to 218 atoms): 280 to 552 s each on 16 vCPUs (AMD EPYC, Intel Xeon).", "PBEsol single point without a core hole, in VASP, from a semilocal warm-up (216 atoms): 227 s on 16 vCPUs (Intel Xeon).", "r²SCAN single point in VASP, and its Bader charges in critic2, 2 runs (216 to 218 atoms): 684 to 859 s each on 16 vCPUs (AMD EPYC)."]}